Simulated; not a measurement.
{"formula": "La5Ge3", "space_group": "P6_3/mcm", "property": "relaxed structure and ground state", "method": {"name": "PBE", "program": "dft", "in_general": "The crystal is relaxed with density functional theory in a plane-wave PAW code, using PBE, a GGA functional, with spin. DFT starts from a learned potential's guess (PET-MAD or PET-OMat) where that lies near the starting structure, and from the starting structure too where the guess goes far. A few collinear magnetic orders are tried wherever a moment survives, and the relaxation keeps the starting symmetry unless such an order lowers it. All this is at 0 K, for perfectly ordered crystals, without zero-point energy, spin–orbit coupling, a Hubbard U or long-range dispersion forces."}, "values": {"volume_Å3_per_atom": 30.63, "density_g_per_cm3": 6.18, "formation_energy_eV_per_atom": -0.696, "band_gap_eV": 0.0, "magnetic_order": "none"}, "structure": {"cell": {"a": 9.035, "c": 6.931}, "sites": [["La", "4d", "1/3", "2/3", 0], ["La", "6g", 0.2487, 0, 0.25], ["Ge", "6g", 0.6082, 0, 0.25]], "relaxed_in": "PBE", "starting_structure": "a calculated one from the Materials Project", "before_relaxation": {"space_group": "P6_3/mcm", "cell": {"a": 9.016, "c": 6.963}, "sites": [["La", "4d", "1/3", "2/3", 0], ["La", "6g", 0.2494, 0, 0.25], ["Ge", "6g", 0.6082, 0, 0.25]]}}, "notes_on_the_results": {"notes": ["Relaxed La₅Ge₃: space group P6_3/mcm, 16 atoms in the primitive cell, 30.63 Å³ per atom, 6.18 g/cm³", "Neighbours: La1 has 6 Ge at 3.28 Å and 8 La (2 at 3.47 and 6 at 3.87 Å). La2 has 5 Ge (2 at 3.10, 1 at 3.25 and 2 at 3.70 Å) and 6 La (4 at 3.87 and 2 at 3.89 Å). Ge has 9 La (7 at 3.10 to 3.28 and 2 at 3.70 Å). The shortest Ge–Ge distance is 3.98 Å.", "Formation energy: −0.696 eV per atom, from double hcp La (space group P6_3/mmc) and Ge (space group Fd-3m).", "Magnetism: no moments. No lower state came from starting with parallel or opposed spins. The first, coarse run had moments, which died in the relaxation.", "Band gap (PBE): none, so it is a metal. The density of states at the Fermi level, averaged over about 0.1 eV, is 1.30 per eV per atom."]}, "run_times": {"this_calculation": ["PBE single point, 13 runs (16 atoms): from 11 s (80 k-points, light settings) to 2.4 min (80 k-points, spin-polarised, light settings) on 4 vCPUs, summing to 11 min.", "PBE single point, 5 runs (spin-polarised, light settings): from 17 s to 30 s (both of those: 32 atoms, 48 k-points) on 16 vCPUs, summing to 1.9 min.", "PBE relaxation (16 atoms, 150 k-points, spin-polarised, 5 steps): 29 s on 16 vCPUs (AMD EPYC).", "PBE single point with band energies (16 atoms, 150 k-points, bands at 68 k-points): 31 s on 16 vCPUs (AMD EPYC).", "Together these used 91 vCPU-minutes."]}}